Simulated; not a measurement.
{"formula": "TlInTe2", "space_group": "I4/mcm", "property": "relaxed structure and ground state", "method": {"name": "vdW-DF2", "program": "VASP 6.6.1", "in_general": "The crystal is relaxed with density functional theory in VASP, a plane-wave PAW code, using vdW-DF2, a nonlocal van der Waals functional, with spin. DFT starts from a learned potential's guess (PET-MAD or PET-OMat) where that lies near the starting structure, and from the starting structure too where the guess goes far. A few collinear magnetic orders are tried wherever a moment survives, and the relaxation keeps the starting symmetry unless such an order lowers it. All this is at 0 K, for perfectly ordered crystals, without zero-point energy, spin–orbit coupling or a Hubbard U. VASP gives the energies, forces and stresses, and our own optimiser moves the atoms and the cell, with the stress corrected for the finite cutoff.", "caveats": ["Spin–orbit coupling, which is left out, may narrow or close this gap. In our tests on 202 insulators with thallium, pooled over methods from PBE and r²SCAN to hybrids and G₀W₀, it took 0.15 eV off the gap in the median, and up to 1.0."]}, "structure": {"cell": {"a": 9.046, "c": 7.609}, "sites": [["Tl", "4a", 0, 0, 0.25], ["In", "4b", 0, 0.5, 0.25], ["Te", "8h", 0.1757, 0.6757, 0]], "relaxed_in": "vdW-DF2", "starting_structure": "a measured one from the Crystallography Open Database", "before_relaxation": {"space_group": "I4/mcm", "cell": {"a": 8.478, "c": 7.185}, "sites": [["Tl", "4a", 0, 0, 0.25], ["In", "4b", 0, 0.5, 0.25], ["Te", "8h", 0.18, 0.68, 0]]}}, "values": {"volume_Å3_per_atom": 38.92, "density_g_per_cm3": 6.13, "formation_energy_eV_per_atom": -0.393, "band_gap_eV": 0.65, "least_direct_gap_eV": 0.9, "magnetic_order": "none"}, "measured": ["Measured at an unlisted temperature: a = 8.478 Å and c = 7.185 Å (Banys et al., Materials Letters 9, 269, 1990; COD 1537729). The relaxed volume is 20.6% larger. In the measured cell, the relaxed fractional coordinates put every atom within 0.06 Å of its measured place."], "notes_on_the_results": {"notes": ["Relaxed TlInTe₂: space group I4/mcm, 8 atoms in the primitive cell, 38.92 Å³ per atom, 6.13 g/cm³", "Neighbours: Tl has 2 Tl at 3.80 Å (180° apart). In has 4 Te at 2.94 Å [InTe₄ tetrahedron, angles 100 to 115°]. Te has 2 In at 2.94 Å (80° apart). The shortest In–In distance is 3.80 Å.", "The strongest bonds, judged by their lengths, form chains and single Tl atoms, and the shortest contact between those is Tl–Tl at 3.80 Å. That joins two of one kind.", "Formation energy: −0.393 eV per atom, from hcp Tl (space group P6_3/mmc), tetragonal In (space group I4/mmm) and trigonal Te (space group P3_121).", "Magnetism: no moments survive from a start with parallel spins.", "Band gap (vdW-DF2): 0.65 eV, indirect, from the zone-boundary point k = (1, 0, 0) to a point near k = (0.5, 0.5, 0.25). The least direct gap is 0.90 eV, at a point near k = (0.5, 0.5, 0.25). Spin–orbit coupling, which is left out, may narrow or close this gap. In our tests on 202 insulators with thallium, pooled over methods from PBE and r²SCAN to hybrids and G₀W₀, it took 0.15 eV off the gap in the median, and up to 1.0. Here k is in the reciprocal axes of the conventional cell."]}, "run_times": {"this_calculation": ["VASP, vdW-DF2 single point (8 atoms, 3×3×3 k-mesh, spin-polarised, light settings): 40 s on 16 vCPUs (AMD EPYC).", "The learned potential PET-OMat, finite-difference Hessian to precondition DFT's relaxation, 2 runs (8 atoms): 9 to 11 s each on 4 vCPUs (AMD EPYC).", "VASP, vdW-DF2 relaxation, 2 runs (8 atoms): 1.8 min (4×4×4 k-mesh, 3 steps) and 2.7 min (3×3×3 k-mesh, 4 steps) on 16 vCPUs (AMD EPYC).", "VASP, vdW-DF2 single point with band energies (8 atoms, 4×4×4 k-mesh, bands at 127 k-points): 3.0 min on 16 vCPUs (AMD EPYC).", "Together these used 2.2 vCPU-hours."]}}